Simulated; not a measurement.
{"conductor": "Mo (bcc)", "boundary": "Σ5 (210)[001] symmetric tilt boundary", "disorientation_deg": 36.9, "guest": "Si", "series": ["The resistance that guests add to the Σ5 (210)[001] symmetric tilt boundary of Mo (bcc)", "The resistance that Si adds to conductors' grain boundaries"], "method": "Landauer transmission at zero bias between two semi-infinite perfect crystals, from plane-wave PAW DFT in our DFT code, in r²SCAN, PBEsol and LAK (the meta-GGA of Lebeda, Aschebrock and Kümmel), all on one structure. The junction's potential comes from a slab of 277 atoms, with about 15 Å or more of each crystal, k-points that span 38 Å or more, a Gaussian smearing of 0.1 eV and no search for lower electronic states. Each crystal's potential comes from a bulk run of its own. The plane waves fade out smoothly around 450 eV in r²SCAN, 300 eV in PBEsol and 570 eV in LAK. The conductance per area, G, is averaged over the electrons' energies at 300 K, with the atoms at rest, and is summed over 346 inequivalent k-points in r²SCAN, which the program refined. With G₁ and G₂ the perfect crystals' ballistic conductances, the specific resistance is 1/G − (1/G₁ + 1/G₂)/2, a formula that takes the arriving electrons' directions to be randomised. 1 fΩ m² is 10⁻¹⁵ Ω m². Those sizes and methods are of the cell with 1.13 guests per nm². The clean boundary has the same cutoffs, in its own repeat.", "structure_found_by": "The clean boundary is flat, ordered and at 0 K. 8,089 trials on interatomic potentials, ranked by the learned potential PET-MAD, proposed its forms. r²SCAN relaxed the best in a periodic bicrystal, whose boundaries are about 13 Å apart, and this is the lowest that ended soundly, or the simplest that ties with it. It was then set between two perfect crystals at r²SCAN's lattice, which were held at the offset of that bicrystal's grains, and r²SCAN relaxed the 19 Å between them again, in a slab with about 7 Å or more of each. At 1.13 guests per nm², a learned potential proposed the guest's sites, r²SCAN relaxed 8 of them, and the lowest sound one was taken. Every cell was relaxed as a bicrystal with guests at one of its two boundaries, whose grains could part and slide, and then between perfect crystals as the clean one was. The guests are an ordered array, and not a random one. The dilute guest had no moment over 0.1 μB, so no cell has spin.", "tests": "On 15 ordered grain boundaries in 11 conductors, 25 Å of each crystal in the slab changed the resistance by at most 0.5%. Relaxing a region about 10 Å thicker around each of those boundaries changed its resistance by at most 2%. As a second code, SIESTA with TBtrans repeated 200 of our smaller ordered boundaries in PBEsol, on the same structures and by the same formula. Of those, 95 had a guest, and 183 were drawn at random. It gave no result on 2 more. Our DFT code's whole resistance differed from SIESTA's by a median 1.3%, and by at most 20%. In seven null tests, in which the guest was the host's own atom in a shaken supercell, the resistance came within 1.5% of the clean boundary's, and our margin for a real change is twice that. Without the refined run, what the guests add in the main method moved by a median 0.2% of the clean boundary's resistance, and by at most 3%, in 51 cells of 19 cases. A null test at copper's coherent twin was then 3.6% off, so without that run the margin is 7% at a boundary that reflects under a tenth.", "lab_check": "We found no usable measurement of what a known amount of an impurity adds to a boundary's resistance. On elemental metals' clean boundaries this method missed its lab check, as in earlier studies, since real polycrystals resisted up to several times as much.", "the_dilute_site": {"about": "In r²SCAN, PBEsol and RPBE, on r²SCAN's structures, scaled to each method's lattice, at a fixed length and at 0 K. A negative energy favours the boundary over the guest's lowest site in the bulk. In 20 tests, twice the area moved such an energy by about 0.04 eV on average (3 to 6% of the mean size), and by 0.2 eV at most. The lab check above isn't of these energies.", "sort": "in place of Mo", "distance_from_the_boundary's_plane_A": 0.61, "segregation_energy_eV": {"r²SCAN": -1.4, "PBEsol": -1.27, "RPBE": -1.35}}, "by_coverage": [{"guests_per_nm2": 1.13, "guests'_spacing_along_their_rows_and_between_those_A": [7.0, 12.6], "doubts": ["Some of these results are doubtful; see the notes after them."], "results": {"r²SCAN": {"specific_resistance_fOhm_m2": 0.951, "conductance_per_fOhm_m2": 0.5628, "perfect_crystal's_ballistic_conductance_per_fOhm_m2": 1.21, "percent_of_channels_reflected": 53.6, "program's_estimate_of_the_k_sum's_error_in_the_conductance_percent": 0.8}, "PBEsol": {"specific_resistance_fOhm_m2": 0.901, "conductance_per_fOhm_m2": 0.5883, "perfect_crystal's_ballistic_conductance_per_fOhm_m2": 1.25, "percent_of_channels_reflected": 53.0, "program's_estimate_of_the_k_sum's_error_in_the_conductance_percent": 0.7}, "LAK": {"specific_resistance_fOhm_m2": 1.02, "conductance_per_fOhm_m2": 0.5339, "perfect_crystal's_ballistic_conductance_per_fOhm_m2": 1.17, "percent_of_channels_reflected": 54.2, "program's_estimate_of_the_k_sum's_error_in_the_conductance_percent": 0.8}}, "clean_boundary's_specific_resistance_fOhm_m2": {"r²SCAN": 0.946, "PBEsol": 0.907, "LAK": 0.991}, "added_resistance_fOhm_m2": {"r²SCAN": 0.006, "PBEsol": -0.006, "LAK": 0.024}, "added_as_percent_of_the_clean": {"r²SCAN": 1, "PBEsol": -1, "LAK": 2}, "agreement": "The change is within our margin of 3% in every method.", "in_r²SCAN": {"guest's_neighbours_within_1.25_times_its_shortest_bonds_A": {"Mo": [2.48, 2.52, 2.52, 2.53, 2.53, 2.58, 2.63, 2.63, 2.81, 2.87]}, "widening_over_the_clean_boundary_A": -0.03, "grains'_slide_from_the_start_A": 0.11, "largest_change_in_a_distance_under_3.5_A_from_the_start_A": 0.04, "guest's_Bader_charge_e": -0.65}, "notes_on_the_results": {"doubts": ["In r²SCAN and PBEsol and LAK this cell or the clean one lacks the second, refined self-consistent run, so their difference is less sure."]}}], "the_boundary": {"about": "In r²SCAN, for the clean boundary in the periodic bicrystal. A bond joins atoms within 3.8 Å. An atom is disturbed if its neighbours lie, as a root mean square, over a tenth of the shortest bond from their places in either grain.", "lattice_constants_A": [3.151, 3.151, 3.151], "energy_J_m2": 2.16, "excess_volume_A3_per_A2": 0.24, "repeat's_area_A2": 88.8, "the_boundary's_plane_is": "no mirror or glide plane", "disturbed_atoms_per_nm2": 34.9, "net_bonds_missing_per_nm2": 2.3, "shortest_distances_A": {"bicrystal": {"Mo–Mo": 2.51}, "bulk": {"Mo–Mo": 2.73}}}, "structure_at_1.13_guests_per_nm2": {"guest's_place_among_the_atoms_between_counted_from_0": 52, "repeat_in_the_plane_A": [[12.6031, 0.0, 0.0], [0.0, 7.0453, 0.0]], "lower_crystal": {"fills_the_heights_below_A": 3.378, "vectors_A": [[3.1508, 0.0, 0.0], [0.0, 7.0453, 0.0], [-1.5754, 2.1136, 0.7045]], "atoms_A": [["Mo", 2.383, 0.002, 6.548]]}, "atoms_between_A": [["Mo", 8.682, 5.641, 3.731], ["Mo", 11.833, 5.637, 3.725], ["Mo", 2.384, 5.637, 3.725], ["Mo", 5.534, 5.641, 3.731], ["Mo", 7.108, 0.71, 4.442], ["Mo", 10.254, 0.711, 4.437], ["Mo", 0.807, 0.705, 4.428], ["Mo", 3.962, 0.711, 4.438], ["Mo", 5.535, 2.821, 5.147], ["Mo", 8.681, 2.821, 5.146], ["Mo", 11.834, 2.814, 5.136], ["Mo", 2.382, 2.814, 5.137], ["Mo", 3.962, 4.938, 5.841], ["Mo", 7.107, 4.943, 5.85], ["Mo", 10.253, 4.938, 5.841], ["Mo", 0.806, 4.936, 5.833], ["Mo", 11.827, 0.0, 6.542], ["Mo", 2.387, 0.0, 6.543], ["Mo", 8.676, 0.006, 6.567], ["Mo", 5.537, 0.006, 6.568], ["Mo", 0.805, 2.1, 7.243], ["Mo", 10.254, 2.113, 7.261], ["Mo", 3.959, 2.113, 7.262], ["Mo", 7.106, 2.124, 7.268], ["Mo", 11.826, 4.21, 7.912], ["Mo", 2.387, 4.211, 7.913], ["Mo", 8.681, 4.224, 7.958], ["Mo", 5.531, 4.224, 7.959], ["Mo", 0.804, 6.359, 8.624], ["Mo", 10.244, 6.365, 8.66], ["Mo", 3.967, 6.365, 8.661], ["Mo", 7.106, 6.369, 8.686], ["Mo", 11.83, 1.37, 9.385], ["Mo", 2.38, 1.37, 9.385], ["Mo", 8.673, 1.396, 9.41], ["Mo", 5.537, 1.396, 9.412], ["Mo", 0.803, 3.489, 9.984], ["Mo", 10.275, 3.52, 10.024], ["Mo", 3.935, 3.521, 10.026], ["Mo", 7.105, 3.552, 10.034], ["Mo", 11.86, 5.643, 10.628], ["Mo", 2.348, 5.643, 10.631], ["Mo", 8.739, 5.664, 10.771], ["Mo", 5.475, 5.663, 10.776], ["Mo", 10.27, 0.709, 11.649], ["Mo", 3.935, 0.707, 11.651], ["Mo", 7.101, 0.673, 11.667], ["Mo", 11.857, 2.82, 12.03], ["Mo", 2.347, 2.821, 12.031], ["Mo", 8.7, 2.956, 12.047], ["Mo", 5.505, 2.957, 12.048], ["Mo", 0.799, 0.432, 12.293], ["Si", 0.798, 4.905, 12.476], ["Mo", 10.998, 5.418, 13.089], ["Mo", 3.194, 5.422, 13.095], ["Mo", 8.436, 5.39, 13.294], ["Mo", 5.752, 5.392, 13.302], ["Mo", 10.214, 3.013, 14.105], ["Mo", 3.983, 3.014, 14.105], ["Mo", 7.098, 2.961, 14.108], ["Mo", 0.798, 3.082, 14.151], ["Mo", 11.811, 0.847, 14.553], ["Mo", 2.385, 0.847, 14.555], ["Mo", 8.687, 0.818, 14.555], ["Mo", 5.509, 0.82, 14.556], ["Mo", 0.795, 5.856, 15.125], ["Mo", 10.226, 5.823, 15.489], ["Mo", 3.967, 5.823, 15.493], ["Mo", 7.098, 5.821, 15.548], ["Mo", 11.811, 3.719, 16.107], ["Mo", 2.384, 3.719, 16.108], ["Mo", 8.655, 3.681, 16.14], ["Mo", 5.54, 3.682, 16.142], ["Mo", 0.795, 1.551, 16.747], ["Mo", 10.247, 1.565, 16.792], ["Mo", 3.946, 1.565, 16.793], ["Mo", 7.097, 1.562, 16.809], ["Mo", 11.843, 6.53, 17.471], ["Mo", 2.35, 6.53, 17.472], ["Mo", 8.674, 6.523, 17.522], ["Mo", 5.519, 6.523, 17.522], ["Mo", 0.794, 4.408, 18.16], ["Mo", 10.251, 4.395, 18.226], ["Mo", 3.941, 4.395, 18.227], ["Mo", 7.096, 4.379, 18.258], ["Mo", 11.825, 2.289, 18.89], ["Mo", 2.366, 2.289, 18.89], ["Mo", 8.676, 2.28, 18.916], ["Mo", 5.516, 2.28, 18.916], ["Mo", 0.794, 0.173, 19.584], ["Mo", 10.258, 0.175, 19.614], ["Mo", 3.933, 0.175, 19.614], ["Mo", 7.096, 0.17, 19.626], ["Mo", 5.514, 5.106, 20.33], ["Mo", 2.364, 5.11, 20.311], ["Mo", 11.827, 5.11, 20.311], ["Mo", 8.676, 5.106, 20.33], ["Mo", 7.095, 2.986, 21.034], ["Mo", 3.939, 2.988, 21.023], ["Mo", 0.793, 2.995, 21.004], ["Mo", 10.251, 2.988, 21.023], ["Mo", 8.673, 0.879, 21.732], ["Mo", 5.517, 0.879, 21.732], ["Mo", 2.364, 0.881, 21.723], ["Mo", 11.825, 0.881, 21.722], ["Mo", 10.25, 5.81, 22.433], ["Mo", 7.094, 5.808, 22.44], ["Mo", 3.939, 5.81, 22.433], ["Mo", 0.793, 5.813, 22.427]], "upper_crystal": {"fills_the_heights_above_A": 22.784, "vectors_A": [[-3.1508, 0.0, 0.0], [0.0, -7.0453, 0.0], [1.5754, -2.1136, 0.7045]], "atoms_A": [["Mo", 3.943, 0.173, 19.614]]}}, "run_times": ["r²SCAN relaxation between two leads, in our DFT code (189 atoms): 23 s on one H200.", "r²SCAN relaxation of a bicrystal and its third vector, in our DFT code, 2 runs (146 atoms): 109 to 164 s each on 32 vCPUs (AMD EPYC, Intel Xeon).", "r²SCAN relaxation between two leads, in our DFT code (189 atoms): 26 s on one H100.", "r²SCAN transmission in our DFT code (277 atoms): 495 s on one H100.", "PBEsol transmission in our DFT code (277 atoms): 7,009 s on 32 vCPUs (AMD EPYC).", "LAK transmission in our DFT code, 2 runs (277 atoms): 610 to 620 s each on one H100.", "r²SCAN transmission in our DFT code (277 atoms): 12,319 s on 32 vCPUs (Intel Xeon).", "PBEsol transmission in our DFT code (277 atoms): 560 s on one H100.", "transmission in our DFT code, with no result as it passed its time limit: 36,004 s on 32 vCPUs (Intel Xeon)."]}